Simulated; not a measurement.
{"film": "amorphous In–Ga oxide (In:Ga = 3:1)", "defect": "an oxygen vacancy", "method": "Plane-wave PAW DFT in VASP 6.6.1, with the potentials In_d, Ga_d_GW, Zn, O and H, at 450 eV, in a periodic amorphous cell of about 72 metal atoms, made self-consistent at the one k-point (¼, ¼, ¼). Each run begins with a rough one in PBEsol, which in a charged cell gives a BRMIX warning, as it starts from neutral atoms. Every run is a single point at a structure that r²SCAN relaxed in our DFT code, in a cell that a learned potential had quenched. A defect's structure is a minimum from a search about one site. It needn't be the lowest there, nor its charge the stable one. The cell has one defect for about 100 O, and a uniform background cancels any charge. Its O are matched to the perfect film's by the least movement, which also names any vacant site, and a distance from the defect is from the nearest of that site and its H. r²SCAN and LAK are meta-GGAs, and HSE06 is a screened hybrid. A shift is a core electron's binding energy, as XPS sees it, less its element's mean in the perfect cell. An initial-state shift has no hole, and is that of the depth of r²SCAN's 1s level, for the metals too. A shift with the hole comes from the cost in total energy of taking an electron from one atom's O 1s, In 3d, Ga 2p or Zn 2p shell and out of the cell, while the valence electrons relax, without spin, and the atoms and the other core electrons are held. That cost less the 1s level's depth is set against its mean over eight O, or two atoms of that metal, drawn at random from the perfect cell, and the difference is added to the initial-state shift. A defect's cell is aligned with the perfect one on the levels of the half of the atoms that lie furthest from the defect. The atoms described are any hydroxyl's O, the nearest metal to any H on metal and, where electrons are trapped, the nearby metal or pair of metals whose spheres gain most s electrons in r²SCAN. Beside an H, those must also match the metals that hold the electrons in our DFT code. If that leaves no O or no metal, the most changed one is added, which is that within 4 Å whose 1s level the defect moves most, up or down. In, Ga and Zn count as bonded to O within 2.65, 2.35 and 2.5 Å, and to H within 2.45, 2.2 and 2.25, and H to O within 1.3.", "film's_making": "The film is modelled by 8 cubic, periodic and stoichiometric cells of 180 atoms, with no surface and no hydrogen of their own. A learned potential cooled each from a melt, at 10 K/ps from 1,900 to 700 K, at no pressure. r²SCAN relaxed the cells to zero pressure, though a cube keeps a shear stress of about 1 GPa, and aged them: it put a vacancy (neutral, and +2) or a proton at each O, or a hydride beside each metal atom, relaxed, undid that and relaxed again, and kept any form that was over 0.04 eV lower with no O–O or metal–metal bond. A wider search can still find lower ones. A sputtered or ALD film isn't made so, and its structure may differ.", "known_errors": "An initial-state shift can have the wrong sign beside a defect: in our first 450 or so defects, r²SCAN's hole added 0.4 to 1.0 eV at a hydroxyl, and took 0.3 to 1.0 eV from a metal with trapped electrons, 0.2 ± 0.1 from a hydride's metal and 0.1 ± 0.2 from an O beside a vacancy. Beside a charged defect that was alone, with no free carriers, the shifts would be roughly 0.2 eV higher for each positive charge and lower for each negative one, which can be 100% of them, and that isn't added. The few drawn atoms leave the zero of the shifts with a hole unsure by about 0.04 eV, or 8% of a shift of 0.5 eV. In five defects' cells, a cutoff of 600 eV or four k-points moved r²SCAN's shifts by at most 0.01 eV, or 2% of their mean size. Between gases, such shifts were within about 5% of those of PySCF with all electrons, though each metal had only two or three gases. No larger cell was tried, and no second code has repeated a film.", "lab_check": "Against hydroxyls' measured O 1s shifts in eight crystalline hydroxides and oxyhydroxides, r²SCAN's were 14% (0.16 eV) off on average, mostly too small, which passes our bar of 25%. LAK's and HSE06's were 12% off. In amorphous InGaZnO₄, ZnGa₂O₄ and ZnAl₂O₄, seven separations of O 1s from a metal's line, less the same in that metal's own oxide, were 92% (0.23 eV) off in r²SCAN, which misses that bar, though the sources themselves scatter by 0.1 to 0.3 eV. The shifts of metal–metal bonds in GaSe and InSe had the right sign and were 33% too small, but are too few for a test. No shift at a vacancy or a hydride was checked.", "series": "XPS shifts: oxygen vacancies in amorphous In–Ga oxide (In:Ga = 3:1)", "cell": {"name": "cell 7, site 156", "atoms_with_no_defect": "In54 Ga18 O108", "side_Å": 13.26, "film's_density_g/cm³": 6.51}, "charge": "+2", "metals_about_the_vacant_site_in_the_perfect_film": "In4", "atoms_within_4_Å_of_the_defect_or_described_below,_by_their_numbers_in_this_cell,_xyz_in_Å": "the vacant site: 0.00 0.00 0.00; In 20: 0.01 -0.27 -2.16; In 49: 1.57 -1.51 0.92; O 110: 1.55 -1.46 -1.15; O 126: -1.83 -0.89 -1.41; O 165: 0.85 -0.35 2.39; In 14: 1.67 2.11 -0.09; O 154: -0.97 1.86 1.78; In 19: -2.04 -1.76 0.54; O 133: -0.12 -2.74 0.80; O 86: 1.53 1.18 -2.11; O 116: 2.95 0.44 0.26; O 160: -0.16 3.14 -0.64; In 50: -1.08 0.22 3.09; O 138: -2.54 2.09 -1.29; O 163: -2.36 -1.32 2.50; In 4: 3.23 -0.03 -1.81; O 114: 1.89 2.56 1.98; O 132: -0.78 1.33 -3.43; In 21: -2.56 2.69 0.66; O 131: 0.10 -1.97 -3.32", "about_this_form": ["The film doesn't go back once this defect is undone, so its changes include a lasting rearrangement."], "atoms": [{"line": "O 1s of atom 133", "is": "the most changed O within 4 Å", "neighbours_(and_how_many_O_each_metal_has)": "In at 2.10 Å (5 O), In at 2.14 Å (5 O), In at 2.18 Å (5 O)", "from_the_defect_Å": 2.86, "in_the_perfect_film": "In at 2.05 Å (4 O), In at 2.14 Å (6 O), In at 2.22 Å (6 O), In at 2.51 Å (6 O)", "moved_from_there_Å": 0.69, "initial-state_shift_in_r²SCAN_eV": -0.29, "of_which_the_change_from_the_perfect_film_eV": -0.65, "shift_with_the_hole_eV": {"r²SCAN": -0.54, "LAK": -0.54, "HSE06": -0.55}}, {"line": "In 3d of atom 20", "is": "the most changed metal within 4 Å", "neighbours": "O at 2.06, 2.08, 2.10, 2.19 and 2.20 Å; nearest metal Ga at 3.24 Å", "from_the_defect_Å": 2.18, "in_the_perfect_film": "O at 2.06, 2.08, 2.11, 2.14 and 2.16 Å; nearest metal In at 3.24 Å", "moved_from_there_Å": 0.17, "initial-state_shift_in_r²SCAN_eV": 0.45, "of_which_the_change_from_the_perfect_film_eV": 0.4, "shift_with_the_hole_eV": {"r²SCAN": 0.41, "LAK": 0.44, "HSE06": 0.43}}], "other_atoms_within_4_Å": {"columns": "the atom (and its neighbours), its distance from the defect in Å, its initial-state shift in r²SCAN, and the change in that from the perfect film, in eV", "rows": ["In 49 (5 O, was 6 O) 2.36 -0.30 0.28", "O 110 (In4) 2.42 0.32 0.52", "O 126 (In4) 2.48 0.84 0.48", "O 165 (In3) 2.56 -0.29 0.17", "In 14 (5 O, was 7 O) 2.69 0.23 0.05", "O 154 (In3, was In4) 2.75 -0.70 -0.25", "In 19 (5 O, was 6 O) 2.75 0.21 -0.20", "O 86 (In4) 2.86 0.60 0.36", "O 116 (In4) 2.99 0.09 0.09", "O 160 (In2Ga, was In3Ga) 3.21 -0.29 -0.06", "In 50 (5 O) 3.29 -0.41 -0.15", "O 138 (In2Ga) 3.53 -0.23 0.08", "O 163 (In3) 3.68 -0.05 -0.07", "In 4 (6 O, was 5 O) 3.70 -0.04 -0.14", "O 114 (In4) 3.75 0.23 0.19", "O 132 (In2Ga2) 3.76 0.92 0.01", "In 21 (5 O, was 6 O) 3.77 -0.22 -0.14", "O 131 (In4) 3.86 -0.12 -0.34"]}, "initial-state_shifts_in_r²SCAN_of_the_cell's_107_O": {"mean_change_from_the_perfect_film_of_the_13_within_4_Å_eV": 0.04, "greatest_eV": {"here": 0.93, "at_the_same_sites_in_the_perfect_film": 0.94}, "number_over_+0.8_eV": {"here": 4, "at_the_same_sites_in_the_perfect_film": 2}}, "rough_addition_to_the_shifts_beside_the_defect_if_it_were_alone,_with_no_background_or_free_carriers,_as_a_point_charge_in_the_film's_calculated_static_permittivity_eV": 0.34, "mean_seconds_for_one_hole_on_16_vCPUs,_with_the_last_two_starting_from_r²SCAN's_orbitals": {"the start in PBEsol": 281, "r²SCAN": 436, "LAK": 600, "HSE06": 2446}, "run_times": ["r²SCAN ground state, with core levels and field gradients, in VASP, 2 runs (179 to 180 atoms): 647 to 654 s each on 16 vCPUs (AMD EPYC, Intel Xeon).", "single points with a core hole in r²SCAN, then LAK, then HSE06, in VASP, 2 runs (179 atoms): 3,477 to 4,052 s each on 16 vCPUs (Intel Xeon).", "LAK ground state, with core levels and field gradients, in VASP (179 atoms): 1,079 s on 16 vCPUs (AMD EPYC).", "HSE06 ground state, with core levels and field gradients, in VASP (179 atoms): 2,564 s on 16 vCPUs (AMD EPYC)."]}